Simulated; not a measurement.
{"formula": "ErNiO3", "space_group": "P2_1/c", "property": "band gap and magnetic moments under pressure", "method": {"name": "r²SCAN+U (U = 2.4 eV on Ni), from cells of slightly less and more volume with the shape and atoms relaxed, at 0 K", "program": "our DFT code", "known_error": "In our tests of r²SCAN on nine mostly stiff crystals without moments, the gap's dE/d ln V was on average 1.0 eV from the measured one and its dE/dP 7 meV per GPa, though a soft crystal's error per GPa can be many times that, and those tests say nothing of a magnet's slopes; none of those tests used our PAW files with 4f in the core."}, "notes": ["The remaining notes are on the crystal's structure and ground state.", "The measured crystal that matches it was made under high pressure, and may be only metastable at normal pressure.", "Er is calculated as trivalent, with its 4f electrons held in the core, so their moment and levels are left out. Its PAW file is pslibrary's, regenerated with an added f projector that was set by agreement with VASP.", "In our tests on oxides of divalent Mn or Ni, the gap in r²SCAN with a U was mostly too narrow, by up to 1.8 eV.", "r²SCAN+U can choose the wrong magnetic order, or give one to a crystal that really has none."], "caution": "Some of these results are doubtful; see the notes after them.", "values": {"gap_slope_with_pressure_meV_per_GPa": null, "gap_slope_with_log_volume_eV": null, "least_direct_gap_slope_with_log_volume_eV": null, "log_moment_slope_with_log_volume": 1.16, "hydrostatic_bulk_modulus_GPa": 200}, "structure": {"cell": {"a": 5.126, "b": 5.496, "c": 8.959, "beta": 124.74}, "sites": [["Er", "4e", 0.2281, 0.0768, 0.7495], ["Ni", "2a", 0, 0, 0], ["Ni", "2d", 0.5, 0, 0.5], ["O", "4e", 0.1466, 0.1884, 0.4481], ["O", "4e", 0.2611, 0.7039, 0.4449], ["O", "4e", 0.3635, 0.0334, 0.2563]], "relaxed_in": "r²SCAN+U (U = 2.4 eV on Ni)", "starting_structure": "a measured one from the Crystallography Open Database"}, "ground_state": {"method": "r²SCAN+U", "program": "our DFT code", "energy_above_hull_meV_per_atom": 0, "band_gap_eV": 0.4, "magnetic_order_without_4f_moments": "ferromagnetic"}, "notes_on_the_results": {"notes": ["With 2% less and more volume (steps of 0.02 in ln V), and the shape and atoms relaxed, in the same magnetic order, the pressure changes by +4.20 and −3.82 GPa, which is a bulk modulus of 200 GPa. Each 1% of volume changes a by 0.37%, b by 0.30% and c by 0.35%, and the angles too.", "The r²SCAN+U gap changes by −4 meV when squeezed and by −7 meV when stretched. Those make no single slope. The squeezed side alone gives a dE/d ln V of 0.19 eV and the stretched side −0.36, and neither counts as a result.", "The least direct gap changes by +7 meV when squeezed and by −20 meV when stretched. Those make no single slope. The squeezed side alone gives a dE/d ln V of −0.36 eV and the stretched side −0.98, and neither counts as a result.", "The integral of the spin density's size, which is 0.26 μB per atom, changes by −2.13% when squeezed and by +2.51% when stretched, so d ln m/d ln V is 1.16. The net moment doesn't change."]}, "run_times": {"this_property": ["Our DFT code, r²SCAN+U relaxation in a fixed cell, 7 runs (20 atoms, 200 k-points, spin-polarised): from 18 s (2 steps) to 99 s (5 steps) on 16 vCPUs, summing to 5.8 min.", "Our DFT code, r²SCAN+U single point with band energies, 3 runs (20 atoms, 200 k-points, bands at 57 k-points, spin-polarised): 20 to 23 s each on 16 vCPUs (AMD EPYC), summing to 64 s.", "Together these used 1.8 vCPU-hours."]}}